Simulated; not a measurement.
{"formula": "Ga3AlP4", "space_group": "P-43m", "property": "a dopant's or impurity's charge states, levels and formation energy", "of": {"defect": "La on Ga's site"}, "series": ["Guests on Ga's site in Ga3AlP4 (P-43m)", "La on Ga's site in different crystals"], "results": {"r²SCAN": {"method": {"name": "r²SCAN supercell at one k-point, searched from several starting structures in PBEsol, corrected for its size, and set against HSE06's band edges", "program": "VASP 6.6.1 for the supercells and the alignment of the band edges, and our DFT code for the host's permittivities, gap in HSE06 and competing phases, with our own scripts for the search, the relaxations and the size correction", "known_error": "As it's run here, against 16 measured levels of s and p elements on a site (12 in Si or Ge), this method was 0.09 eV off on average, or 7% of the gap (34% at worst), where guessing mid-gap is 31% off. That passed our mark. It gave no value for 2 more. The tests of the method as it's run here weren't blind: the calculation, and our rules for which values count, were refined after results on those cases had been seen, though nothing was fitted to them. Formation energies were checked only for 8 interstitial 3d metals in Si, and were 0.43 eV (16%) from measured ones on average, and mostly too low.", "formation_energies": "They are VASP's, all raised by 0.03 eV, which is our DFT code's difference from it on single points at a charge of 0, each with its own elements. That is because VASP's PAW files here are lighter."}, "values": {"host_band_gap_in_HSE06_eV": 2.29, "stable_charges": [1, 0], "transition_levels": [{"charges": "+1/0", "above_valence_band_eV": 0.04, "below_conduction_band_eV": 2.24}], "formation_energy_with_fermi_level_at_valence_band_top_eV": {"+2": 3.65, "+1": 2.89, "0": 2.93, "-1": 5.51, "-2": 8.28}, "formation_energy_with_fermi_level_in_mid_gap_eV": 2.93, "growth_for_these_energies": {"favours_the_defect": "most", "chemical_potentials_from_elements_at_0_K_eV": {"La": -2.62, "Ga": -0.05}, "in_equilibrium_with": ["solid GaP from the Materials Project", "solid LaP from the Materials Project"]}, "unpaired_electrons": {"+1": 1, "0": 0}}, "bader_charges": {"method": "Bader's partition of r²SCAN's density in our DFT code, on VASP's structures and spins, in units of e. They are usually much smaller than formal charges.", "by_the_cell's_charge": {"+1": {"guest": 1.7, "atom_that_it_replaces": 0.92, "nearest_neighbours": [{"element": "P", "count": 4, "mean_charge": -1.34, "in_the_perfect_crystal": -1.24}]}, "0": {"guest": 1.69, "atom_that_it_replaces": 0.92, "nearest_neighbours": [{"element": "P", "count": 4, "mean_charge": -1.44, "in_the_perfect_crystal": -1.24}]}}}, "second_code": {"method": "Our DFT code repeated the stable states in r²SCAN as single points on VASP's structures and spins, with its own PAW files and its own energies of the elements. It then searched each for a lower electronic state, with the spin free and the atoms held. The structures, the band edges, any change in a larger supercell and any hydrogen-like estimate are taken from the first calculation, so those aren't checked.", "levels_above_valence_band": {"(+1/0)": {"VASP_eV": 0.04, "dft_eV": 0.05, "difference_as_percent_of_the_gap": 0.1}}, "formation_energy_from_the_elements_in_mid_gap": {"VASP_eV": 0.33, "dft_eV": 0.36, "difference_as_percent": 10.1}, "search_by_charge": {"+1": "It found no state more than 0.05 eV lower.", "0": "It found no state more than 0.05 eV lower."}}, "g0w0": {"method": "Our DFT code ran G₀W₀ from r²SCAN, without spin–orbit coupling, on the host's own cell, with a k-mesh of 3×3×3, and on the defect's closed shells, with the supercell's 48 sites and one k-point. A closed shell's quasiparticle gives the level with the atoms held, and our own code corrects that for the cell's size, taking its charge as a point. VASP's energy of the relaxation that follows is added where an electron leaves, and subtracted where one arrives. A level that takes several electrons at once is the mean of its steps. These levels weren't converged in the cell's size or checked against measurements, and a d or f level can depend strongly on the functional from which G₀W₀ starts.", "host's_gap_eV": 2.5, "levels": {"(+1/0)": {"r²SCAN's_level_as_percent_of_HSE06's_gap": 2, "G₀W₀'s_level_above_its_valence_band_eV": -0.05, "as_percent_of_its_gap": -2, "steps": [{"from_charge": 0, "to_charge": 1, "G₀W₀'s_level_with_the_atoms_held_eV": -0.26, "r²SCAN's_relaxation_energy_eV": 0.21}]}}}}, "HSE06": {"method": {"name": "HSE06 supercell at one k-point, with the atoms relaxed from where r²SCAN left them after a search in PBEsol, and corrected for its size", "program": "Our DFT code, after the semilocal runs in VASP 6.6.1, with our own scripts for the search, the relaxations and the size correction", "known_error": "As it's run here, against 18 measured levels of s and p elements on a site (13 in Si or Ge), this method was 0.08 eV off on average, or 9% of the gap (36% at worst), and mostly too high, where guessing mid-gap is 32% off. That passed our mark. The tests of the method as it's run here weren't blind: the calculation, and our rules for which values count, were refined after results on those cases had been seen, though nothing was fitted to them."}, "values": {"host_band_gap_eV": 2.29, "stable_charges": [0], "transition_levels": []}}, "DD-RSH-CAM": {"method": {"name": "DD-RSH-CAM supercell at one k-point, with the atoms relaxed from where r²SCAN left them after a search in PBEsol, and corrected for its size", "program": "Our DFT code, after the semilocal runs in VASP 6.6.1, with our own scripts for the search, the relaxations and the size correction", "known_error": "As it's run here, against 16 measured levels of s and p elements on a site (13 in Si or Ge), this method was 0.10 eV off on average, or 10% of the gap (42% at worst), and mostly too high, where guessing mid-gap is 31% off. That passed our mark. It gave no value for 2 more. The tests of the method as it's run here weren't blind: the calculation, and our rules for which values count, were refined after results on those cases had been seen, though nothing was fitted to them."}, "values": {"host_band_gap_eV": 2.37, "stable_charges": [1, 0], "transition_levels": [{"charges": "+1/0", "above_valence_band_eV": 0.02, "below_conduction_band_eV": 2.35}]}}}, "agreement": "The functionals r²SCAN, HSE06 and DD-RSH-CAM disagree on whether this defect can turn positive (a donor level): in r²SCAN and DD-RSH-CAM it is stable at a charge of +1 and 0; in HSE06 at 0. A level counts here however deep it is, and needn't dope the crystal. The one level that can be compared is (+1/0): r²SCAN and DD-RSH-CAM put it 2% and 1% of the way up their gaps, and differ by 1% of the gap. These results aren't independent: the hybrids start from r²SCAN's structures and spins, or from each other's, and try no other charge, and r²SCAN takes HSE06's band edges.", "formation_energy_from_the_elements_in_mid_gap": {"about": "The guest comes from its element at 0 K, and any atom that it replaces returns to its own, so no compound limits their chemical potentials. The Fermi level is in the middle of HSE06's gap, and each method has its own lowest charge there. The elements have r²SCAN's structures and magnetic orders in each method, but for weak moments and moves worth under 0.05 eV, and any change that r²SCAN found in a larger supercell is added in each. Unless it's noted otherwise, the r²SCAN and rev-vdW-DF2 values are VASP's, shifted by our DFT code's difference from it on single points in r²SCAN. The HSE06 value comes from the same code and supercells as its levels, with no dispersion forces. The rev-vdW-DF2 value comes from single points in VASP on r²SCAN's structures and spins, at each charge within 0.5 eV of the lowest in r²SCAN. HSE06's and rev-vdW-DF2's formation energies haven't been checked against measurements. HSE06's value rests on elemental La, and a hybrid is poorly suited to a metal with partly filled d bands.", "r²SCAN": {"program": "VASP, shifted towards our DFT code", "charge": 0, "energy_eV": 0.36}, "HSE06": {"program": "our DFT code", "charge": 0, "energy_eV": 0.4, "by_charge_with_fermi_level_at_valence_band_top_eV": {"0": 0.4}}, "rev-vdW-DF2": {"program": "VASP, shifted towards our DFT code", "charge": 0, "energy_eV": 0.62}, "agreement": {"on_the_sign": "they agree", "spread_eV": 0.26, "spread_as_percent_of_the_mean_size": 57}}, "explaining_quantities": {"about": "These are for the first supercell, and the charges that came out stable, except those whose energy is only an estimate. Each functional relaxes from the last one's structure, and stops once it's predicted to gain under 8 meV more (16 in r²SCAN, after its first step), so distances may be a few hundredths of an Å off its own minimum, or still the last one's. One k-point can split bonds that should be equal, by as much as 6% for a soft centre in a narrow gap, and so a splitting of that size doesn't show a real distortion. A guest's move off its site may be false too. Orbitals are Kohn–Sham ones at the supercell's one k-point, which misses the band edges, and count from that functional's own valence-band top with no correction for the cell's charge, so they aren't transition levels. The nearest atoms needn't all be bonded.", "host_band_edges_on_r²SCAN's_structure_with_the_mean_potentials_aligned": {"r²SCAN": {"valence_band_top_eV": 0.0, "conduction_band_bottom_eV": 1.89}, "HSE06": {"valence_band_top_eV": -0.26, "conduction_band_bottom_eV": 2.03}}, "host_static_permittivity_in_r²SCAN_principal_values": [10.9, 10.9, 10.9], "r²SCAN": {"moments_and_shares": "within VASP's atomic spheres", "nearest_atoms_of_the_replaced_atom_Å": {"P": [2.36, 2.36, 2.36, 2.36]}, "by_charge": {"+1": {"nearest_atoms_Å": {"P": [2.73, 2.74, 2.85, 2.85]}, "guest_off_its_site_Å": 0.61, "largest_move_of_a_host_atom_Å": 0.75, "the_cell's_moment_μB": 1, "moment_on_the_guest_μB": 0.07, "highest_filled_orbital": {"eV": -0.31, "percent_on_the_guest": 11}, "lowest_empty_orbital": {"eV": 0.15, "percent_on_the_guest": 16}}, "0": {"nearest_atoms_Å": {"P": [2.75, 2.75, 2.78, 2.79]}, "guest_off_its_site_Å": 0.15, "largest_move_of_a_host_atom_Å": 0.47, "the_cell's_moment_μB": 0, "highest_filled_orbital": {"eV": -0.26, "percent_on_the_guest": 14}, "lowest_empty_orbital": {"eV": 2.08, "percent_on_the_guest": 13}}}}, "HSE06": {"moments_and_shares": "Hirshfeld's and Voronoi's, in our DFT code", "nearest_atoms_of_the_replaced_atom_Å": {"P": [2.36, 2.36, 2.36, 2.36]}, "by_charge": {"0": {"nearest_atoms_Å": {"P": [2.74, 2.74, 2.76, 2.77]}, "guest_off_its_site_Å": 0.14, "largest_move_of_a_host_atom_Å": 0.45, "the_cell's_moment_μB": 0, "highest_filled_orbital": {"eV": -0.34, "percent_on_the_guest": 8}, "lowest_empty_orbital": {"eV": 2.51, "percent_on_the_guest": 6}}}}, "DD-RSH-CAM": {"moments_and_shares": "Hirshfeld's and Voronoi's, in our DFT code", "nearest_atoms_of_the_replaced_atom_Å": {"P": [2.37, 2.37, 2.37, 2.37]}, "by_charge": {"+1": {"nearest_atoms_Å": {"P": [2.72, 2.73, 2.82, 2.82]}, "guest_off_its_site_Å": 0.59, "largest_move_of_a_host_atom_Å": 0.72, "the_cell's_moment_μB": 1, "moment_on_the_guest_μB": 0.1, "highest_filled_orbital": {"eV": -0.33, "percent_on_the_guest": 6}, "lowest_empty_orbital": {"eV": 0.66, "percent_on_the_guest": 9}}, "0": {"nearest_atoms_Å": {"P": [2.74, 2.74, 2.76, 2.77]}, "guest_off_its_site_Å": 0.14, "largest_move_of_a_host_atom_Å": 0.45, "the_cell's_moment_μB": 0, "highest_filled_orbital": {"eV": -0.32, "percent_on_the_guest": 9}, "lowest_empty_orbital": {"eV": 2.63, "percent_on_the_guest": 6}}}}}, "structure": {"host": {"relaxed_in": "r²SCAN", "relaxed_by": "our DFT code", "cell": {"a": 5.459}, "sites": [["Ga", "3c", 0, 0.5, 0.5], ["Al", "1a", 0, 0, 0], ["P", "4e", 0.25, 0.25, 0.25]], "starting_structure": "an ordered model of a disordered alloy, made by putting other elements into a structure from the Materials Project or the Crystallography Open Database and relaxing it with the learned potential PET-OMat"}, "defect_in_r²SCAN": {"supercell_vectors_Å": [[-5.459, -5.459, 5.459], [-5.459, 5.459, 5.459], [-5.459, 0.0, -10.919]], "the_16_nearest_atoms_from_the_guest_by_charge_Å": {"+1": [["P", 1.02, -1.79, -1.79], ["P", 1.14, 1.77, 1.75], ["P", -2.01, 1.36, -1.5], ["P", -2.02, -1.5, 1.34], ["Ga", 2.22, -0.06, 2.81], ["Ga", 2.24, 2.83, -0.07], ["Ga", 2.19, -2.89, -0.07], ["Ga", 2.2, -0.06, -2.89], ["P", 3.46, 1.28, -1.38], ["P", 3.45, -1.4, 1.29], ["Al", -0.65, -2.81, 2.69], ["Al", -0.62, 2.7, -2.82], ["Al", -0.66, 2.81, 2.79], ["Al", -0.67, -2.91, -2.92], ["Ga", -3.34, -0.07, 2.64], ["Ga", -3.35, 2.68, -0.1]], "0": [["P", 1.66, 1.49, 1.61], ["P", -1.6, 1.48, -1.68], ["P", -1.53, -1.75, 1.52], ["P", 1.55, -1.72, -1.56], ["Ga", -2.78, 2.66, -0.05], ["Al", 0.05, 2.67, 2.77], ["Ga", -2.76, -0.17, 2.72], ["Ga", 2.84, 2.67, -0.02], ["Al", 0.01, 2.67, -2.84], ["Ga", 2.8, -0.17, -2.79], ["Ga", 2.83, -0.14, 2.78], ["Ga", -2.78, -0.14, -2.85], ["Al", 0.02, -2.95, 2.76], ["Ga", -2.77, -2.95, -0.04], ["Ga", 2.81, -2.94, -0.04], ["Al", 0.03, -2.94, -2.82]]}}}, "notes": {"on all the methods": ["Charges from +2 to −2 were calculated, in a supercell of 48 atoms whose images lie 9.5 Å apart. There, at one mean-value k-point, away from Γ, VASP relaxed 60 defect structures with PBEsol, and then, with r²SCAN, the best at each charge that the defect held. A relaxation stops, often at its first step in the second functional, once it is predicted to gain under 4 meV more in the first or 8 meV in the second (16 after its first step), and that gain is counted. One that runs out of steps may have up to 50 meV left. The size correction (after Kumagai and Oba) uses a static permittivity of 10.9. Of the structures in PBEsol, 28 began from random distortions, at charges of +1, 0 and −1. Where PBEsol left other forms near the best there, the lowest few were relaxed in r²SCAN too. Last, ten in PBEsol began from the best structure of a nearby charge. That stage, with its finds carried to nearby charges, lowered the first supercell's own state by 0.09 eV at −1 and 0.07 eV at −2.", "With r²SCAN, VASP also ran the states that are stable or nearly so in a larger supercell, of 96 atoms whose images lie 13.4 Å apart, but at a charge of +1, a carrier that was held in the first cell didn't stay localised there by our test, which can be too strict. So they all keep the first cell's energies, of which that state's is less sure than usual.", "An electron that might trap itself beside it wasn't sought.", "Only the nearest neighbours are listed, so longer bonds may be left out.", "Every value leaves out spin–orbit coupling, which in r²SCAN narrows the host's gap by 0.02 eV (1%).", "The host was relaxed with its symmetry kept. On a coarser k-mesh that both codes took, VASP's gap with the supercell's PAW files differs from our DFT code's in HSE06 by +0.000 eV (+0.0%), and in DD-RSH-CAM by +0.007 eV (+0.3%).", "DD-RSH-CAM's share of exact exchange comes from the electronic permittivity in r²SCAN, and wasn't made self-consistent. Fitted to the screening in the random-phase approximation on r²SCAN's bands, its inverse range is 1.25 Å⁻¹.", "The search can still miss a lower structure. In 91 settled defects of a random sample, twelve further random starting structures at each charge that they held lowered the least energy at some Fermi level by over 0.1 eV in 11, in r²SCAN's first supercell. The median of those falls was 0.4 eV (17% of the gap), and the largest 1.9 eV. Counting unstable charges too, 27 of 424 states fell by over 0.1 eV. This record's values include no such further random structures.", "At a charge of −1 and −2, the stage with random starts replaced the search's earlier state, for a gain of under 0.5 eV. That earlier state didn't go on to any larger supercell or hybrid, where it could be the lower. ", "To scale any error here, 0.1 eV is 4.4% of this crystal's gap in HSE06. The tests and other runs of ours that the methods' notes cite mostly used earlier builds of the programs."], "on r²SCAN": ["Aligned by the mean electrostatic potential, HSE06's valence-band top lies 0.26 eV below r²SCAN's, and its conduction-band bottom 0.14 eV above r²SCAN's, whose gap is 1.89 eV with the supercell's settings. Unless it is said below, a deep level stays put while those edges move, so its depth changes by that edge's shift.", "No negative state was found to be stable in the gap (though the crossing (0/−1) lies only 0.30 eV inside the conduction band).", "At a charge of 0, it has 4 P at 2.75 to 2.79 Å, where Ga had 4 P at 2.36 Å. At a charge of +1, with one unpaired electron and 52% of the atoms' spin on two P, it has 4 P at 2.73 to 2.85 Å, where Ga had 4 P at 2.36 Å, and lies 0.6 Å off the site, and 2 P atoms have moved 0.6 to 0.7 Å away from the defect's site.", "At a charge of −2 it or the atoms near it can rearrange, but the best such structure that was found misses being stable by 0.77 eV where it comes nearest: it has 4 P at 2.70 to 3.22 Å, 2 Ga at 3.10 to 3.23 Å and 1 Al at 3.22 Å, where Ga had 4 P at 2.36 Å, and lies 1.1 Å off the site.", "These energies put the crystal 3 meV per atom above its competing phases of other formulas, which is within the functional's error, so it is taken as level with them, which narrows the chemical potentials' range or fixes them.", "Where La has a partly filled d or f shell, its levels are less sure, since r²SCAN misplaces such a shell.", "The supercell's shape and volume were held, and the strain around this La reaches its images, so the formation energies may be too high or too low.", "At a charge of +2 and −1, where it isn't stable, the last carriers may be the band's own, which only so small a cell holds near the defect. The level (+1/0) lies inside r²SCAN's own valence band, and would leave the gap if it moved with that edge to HSE06's. The level (+1/0) lies so near the valence-band top that the charge +1 may not be stable.", "The chemical potentials rest on energies at 0 K in r²SCAN, by our DFT code, of the elements, the host and any competing phases, each relaxed within its symmetry and searched for lower magnetic states in small cells. Those phases were picked from lists of known and predicted crystals by earlier calculations and learned potentials' estimates, so one may have been missed. Unmeasured cells that seem to be only the host with a little of the guest weren't counted.", "The formation energy depends only on the difference between the two chemical potentials, and other pairs may give the same."], "on HSE06": ["Our DFT code then relaxed the perfect cell and five of the defect's structures in HSE06, on the same lattice. The perfect cell's atoms hardly moved. The valence-band top and the gap of 2.29 eV are HSE06's by our DFT code for the crystal's own cell, whose atoms were relaxed likewise, but on a k-mesh and with its symmetry kept. That hardly changed the gap.", "At each structure's end our DFT code searched for a lower electronic state, with the net spin free. The atoms were held in that search, so it can miss a state that is lower only once they have moved. At a charge of +2 the state that counts is that search's, with opposed moments and no net spin, and lies 0.12 eV below the state with two unpaired electrons from which the search began, which is part of its gain on relaxing.", "The defect is neutral at every Fermi level, with no level found in the gap. No positive state was found to be stable in the gap (though the crossing (+1/0) lies only 0.09 eV inside the valence band). No negative state was found to be stable in the gap (though the crossing (0/−1) lies only 0.22 eV inside the conduction band).", "Counting from the valence-band top, the study from r²SCAN's energies, in the same gap, has (+1/0) at 0.04 eV.", "At a charge of 0, it has 4 P at 2.74 to 2.77 Å, where Ga had 4 P at 2.36 Å.", "At a charge of +2 it can rearrange, but the best such structure that was found misses being stable by 0.51 eV where it comes nearest: it has 4 P at 2.72 to 2.86 Å, where Ga had 4 P at 2.36 Å, and lies 0.7 Å off the site.", "The defect's own relaxation in HSE06 gained 0.14 eV at +2, 0.02 eV at +1, 0.01 eV at 0, 0.01 eV at −1 and 0.01 eV at −2.", "Where La has a partly filled d or f shell, its levels are less sure, since its starting structures and spins come from semilocal functionals, and a hybrid too can misplace such a shell."], "on DD-RSH-CAM": ["Our DFT code then relaxed the perfect cell and five of the defect's structures in DD-RSH-CAM, on the same lattice. The perfect cell's atoms moved by up to 0.01 Å, which gained 0.01 eV, and the defect's structures were given the same moves beforehand. The valence-band top and the gap of 2.38 eV are DD-RSH-CAM's by our DFT code for the crystal's own cell, whose atoms were relaxed likewise, but on a k-mesh and with its symmetry kept. That widened the gap by 0.01 eV. DD-RSH-CAM's share of exact exchange falls from 100% at short range to 11% at long range, which is the inverse of the crystal's electronic permittivity, and is half way between at 0.4 Å.", "At each structure's end our DFT code searched for a lower electronic state, with the net spin free. The atoms were held in that search, so it can miss a state that is lower only once they have moved. At a charge of +2 the state that counts is that search's, with opposed moments and no net spin, and lies 0.15 eV below the state with two unpaired electrons from which the search began, which is part of its gain on relaxing.", "As the Fermi level rises through the gap, the defect's charge goes from +1 to 0. (+1/0) lies 0.02 eV above the valence-band top and 2.35 eV below the conduction-band bottom. No negative state was found to be stable in the gap (though the crossing (0/−1) lies only 0.15 eV inside the conduction band).", "Counting from the valence-band top, the study from r²SCAN's energies, in HSE06's gap of 2.3 eV, has (+1/0) at 0.04 eV. That puts (+1/0) 2.24 eV below HSE06's conduction-band bottom.", "At a charge of 0, it has 4 P at 2.74 to 2.77 Å, where Ga had 4 P at 2.37 Å. At a charge of +1, with one unpaired electron and 51% of the atoms' spin on two P, it has 4 P at 2.72 to 2.82 Å, where Ga had 4 P at 2.37 Å, and lies 0.6 Å off the site, and 2 P atoms have moved 0.6 to 0.7 Å away from the defect's site.", "At a charge of +2 it can rearrange, but the best such structure that was found misses being stable by 0.29 eV where it comes nearest: it has 4 P at 2.72 to 2.86 Å, where Ga had 4 P at 2.37 Å, and lies 0.7 Å off the site.", "The defect's own relaxation in DD-RSH-CAM gained 0.17 eV at +2, 0.02 eV at +1, 0.02 eV at 0, 0.01 eV at −1 and 0.02 eV at −2.", "Where La has a partly filled d or f shell, its levels are less sure, since its starting structures and spins come from semilocal functionals, and a hybrid too can misplace such a shell.", "The level (+1/0) lies so near the valence-band top that the charge +1 may not be stable.", "The search can miss holes that are trapped on separate anions, and the hybrid was given a further start for them only where its notes say so, on one choice of atoms. So a state with several holes may lie lower than any here, by some tenths of an eV or more, which would move or add levels on the valence band's side."]}, "run_times": ["HSE06 single point, with a search for lower states, in our DFT code (48 atoms): 96 s on 8 vCPUs (AMD EPYC).", "HSE06 relaxation, with a search for lower states, in our DFT code, 6 runs (48 atoms): 35 to 372 s each on 8 vCPUs (AMD EPYC, Intel Xeon).", "HSE06 band edges of the host in our DFT code (8 atoms): 6 s on 16 vCPUs (AMD EPYC).", "HSE06 relaxation of the host's own cell in our DFT code (8 atoms): 9 s on 8 vCPUs (AMD EPYC).", "HSE06 band edges of the host in our DFT code (8 atoms): 7 s on 8 vCPUs (AMD EPYC).", "DD-RSH-CAM single point, with a search for lower states, in our DFT code (48 atoms): 88 s on 8 vCPUs (AMD EPYC).", "DD-RSH-CAM relaxation, with a search for lower states, in our DFT code, 6 runs (48 atoms): 55 to 639 s each on 8 vCPUs (AMD EPYC, Intel Xeon).", "DD-RSH-CAM band edges of the host in our DFT code (8 atoms): 7 s on 16 vCPUs (AMD EPYC).", "DD-RSH-CAM relaxation of the host's own cell in our DFT code (8 atoms): 35 s on 8 vCPUs (Intel Xeon).", "DD-RSH-CAM band edges of the host in our DFT code (8 atoms): 15 s on 8 vCPUs (AMD EPYC).", "HSE06 single point of a reference in our DFT code, 2 runs (4 atoms): 23 to 62 s each on 8 vCPUs (AMD EPYC).", "r²SCAN single point, with a search for lower states, in our DFT code, 3 runs (48 atoms): 35 to 105 s each on 8 vCPUs (AMD EPYC, Intel Xeon).", "r²SCAN single point of a reference in our DFT code, 2 runs (4 atoms): 6 to 9 s each on 8 vCPUs (AMD EPYC, Intel Xeon).", "G₀W₀ of the host in our DFT code (8 atoms): 8 s on 16 vCPUs (AMD EPYC).", "G₀W₀ of a doped supercell in our DFT code (48 atoms): 43 s on 16 vCPUs (AMD EPYC)."]}